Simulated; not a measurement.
{"formula": "Zr2SnSb3", "space_group": "P-4m2", "property": "plasma frequency and Fermi velocity", "method": {"name": "r²SCAN", "program": "The DFT code and BoltzTraP2 26.3.1", "known_error": "In our tests on 28 metals, its plasma frequencies missed the measured ones by 13% in the median and were mostly too high, most of all in the magnets Fe and FeSn, at 1.7 and 2.6 times the measured."}, "notes": ["BoltzTraP2 interpolated the bands from 355 irreducible k-points. The sums over the Fermi surface are at 300 K, without spin–orbit coupling. The plasma frequency is Drude's, unscreened. All electrons are taken to have one mean free path λ, which isn't calculated. Correlations that make electrons heavier are left out."], "values": {"plasma_frequency_eV": 3.34, "rms_fermi_velocity_1e5_m_per_s": 5.64, "resistivity_times_mean_free_path_1e-16_ohm_m2": 27.0, "lowest_plasma_frequency_eV": 1.79, "highest_plasma_frequency_eV": 3.9, "resistivity_times_mean_free_path_along_best_axis_1e-16_ohm_m2": 20.6, "resistivity_times_mean_free_path_along_worst_axis_1e-16_ohm_m2": 71.1}, "structure": {"cell": {"a": 4.072, "c": 8.767}, "sites": [["Zr", "2g", 0, 0.5, 0.2646], ["Sn", "1a", 0, 0, 0], ["Sb", "1b", 0.5, 0.5, 0], ["Sb", "2g", 0, 0.5, 0.6142]], "relaxed_in": "r²SCAN", "starting_structure": "a calculated one, made by putting other elements into a structure from the Materials Project or the Crystallography Open Database and relaxing it with the learned potential PET-OMat"}, "ground_state": {"method": "r²SCAN", "program": "dft", "energy_above_hull_meV_per_atom": 28, "magnetic_order": "none"}, "notes_on_the_results": {"notes": ["The plasma frequency is 3.90 eV in the ab plane and 1.79 along c, with a root mean square of 3.34. On their own k-mesh, these sums have 0.33 states per eV and atom at the Fermi level.", "The resistivity times λ is 20.6 × 10⁻¹⁶ Ω m² in the ab plane and 71.1 along c, with a harmonic mean of 27.0.", "The remaining notes are on the crystal's structure and ground state.", "The crystal lies 28 meV per atom above another structure of this formula, one from our own calculations in space group Pmc2_1."]}, "run_times": {"this_property": ["r²SCAN single point with band energies, 2 runs (6 atoms, 294 k-points): 14 s (bands at 60 k-points) and 20 s (bands at 147 k-points) on 4 vCPUs (AMD EPYC).", "r²SCAN single point with band energies, 3 runs (6 atoms, 294 k-points): from 11 s to 12 s (both of those: bands at 320 k-points) on 16 vCPUs (AMD EPYC), summing to 34 s.", "BoltzTraP2, band interpolation and Boltzmann transport, 3 runs (6 atoms, 4 bands): from 3 s (60 irreducible k-points) to 4 s (147 irreducible k-points) on 4 vCPUs (AMD EPYC), summing to 10 s.", "Together these used 12 vCPU-minutes."]}}